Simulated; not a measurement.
{"title": "Selective deposition: the packing of a layer of aniline on bare Cu(111)", "series": [{"series": "Selective deposition: a layer of aniline on each surface", "what_changes": "the surface"}, {"series": "Selective deposition: a layer of each inhibitor on bare Cu(111)", "what_changes": "the inhibitor"}], "layer": "a layer of C₆H₆N from aniline, held by N–Cu bonds", "equation": "aniline → C₆H₆N* + ½ H₂", "notation": "A star marks what is bound to the surface.", "method": {"slab": "The slab was cut from the bulk crystal, with 4 atomic layers. The lowest 2 are held at the bulk's places. Its pattern was then repeated in a wider cell. For this record DFT relaxed all but the 54 held atoms of the slab's 108 (Cu₁₀₈), in a periodic cell of 13.08 by 13.08 Å at 120° (1.48 nm²) that is 25 Å high.", "dft": "Plane-wave PAW DFT, with a cutoff of 510 eV (around which the plane waves fade out), a 2×2 mesh of k-points shifted from Γ by 0.5 and 0.5 of a step, Gaussian smearing of 0.2 eV and a dipole correction. Each gas is one molecule in a box, at the same cutoff. Structures were converged on r²SCAN+rVV10's own forces, nearly always to 0.04 eV/Å, and to 0.1 unless a doubt says otherwise, by our optimiser, in which a learned potential only chooses the next point. Each energy is then a single point with a search for lower electronic states, magnetic ones included. The values in optB88-vdW, rev-vdW-DF2 and RPBE are such single points on r²SCAN+rVV10's structures, and not those methods' own minima or saddles. RPBE has no dispersion term, so can put a state that dispersion binds, as it does a large adsorbed molecule, far too high.", "form": "Its form is the product of a first reaction on the clean face: scission of its N–H bond. Our rule on r²SCAN+rVV10's rates picked it as the likeliest to last, of the forms that were calculated. The hydrogen that it leaves on the face is taken to go as H₂, with no barrier calculated. The fragment may well go on to lose more, which this layer leaves out.", "search": "Molecules were added one at a time, from 885 starts in all, which the potential PET-MAD (PET-MAD-S 1.6, learned from r²SCAN without spin), with D3(BJ) added, relaxed and ranked. The molecules could change their sites, and evenly spaced starts were tried too. The best were also annealed from 450 K with a second learned potential. At each listed coverage DFT took a few steps from the best few of each search, and relaxed the lowest. A lower packing may exist.", "lower_forms": "In r²SCAN+rVV10, the search for a precursor's reactions on this layer found the cell with 7 molecules 0.17 eV lower and the layer with a hole 0.20 eV lower. In r²SCAN+rVV10, the search for a molecule's loss from this layer found the cell with 8 molecules 0.05 eV lower. In r²SCAN+rVV10, a start from the packing of an inhibitor with other tails found the cell with 2 molecules 0.07 eV lower, the cell with 5 molecules 0.11 eV lower and the cell with 9 molecules 0.08 eV lower. DFT relaxed each such form, in which molecules or protons have moved, and perhaps some of the face's own atoms and bonds. The energies below are the lowest forms', but the structures, their other properties and the run times are the first search's. RPBE wasn't run on all those forms, so some energies lack it."}, "known_errors": ["This method's transition states missed our check against measurements: r²SCAN+rVV10 put 18 of 19, mostly of small molecules on silicon and metals, lower against the gas than experiments do, and was off by 0.38 eV on average (76% of their mean size, or 3.7 decades in a rate at 250 °C), and rev-vdW-DF2 by 0.30 eV (59%). A second check judged r²SCAN+rVV10's mean errors by pass marks that we fixed beforehand. Its measurements are mostly of small molecules, and its desorptions mostly of weakly bound ones, near 200 K. The 55 free-energy barriers to desorption from metals were 22% off, mostly too high, which passes, but is no better than guessing one value for all (rev-vdW-DF2 was 30% off, mostly too low, and misses). Without Au and Ag r²SCAN+rVV10's error is 32%, which would miss. The 31 on bare oxides and graphite were 18% off, which passes (rev-vdW-DF2 was 29% off, and misses). The 20 prefactors of desorption were 1.5 decades off, mostly too high, which only just passes, but is no better than guessing one value for all. The 16 free-energy barriers to a first reaction on metals were 26% off, mostly too low, which misses (rev-vdW-DF2 was 26% off, mostly too low, and misses). The 14 free-energy barriers to a layer's decomposition on metals were 51% off, mostly too high, which misses, and is no better than guessing one value for all (rev-vdW-DF2 was 50% off, and misses). The worst was four times too high, in a perfect layer that left its fragments no free site, and 3 more layers gave no value. The 10 chances that a precursor reacts at a collision were 4.2 decades off, too high in 8, which misses, and is no better than guessing one value for all (rev-vdW-DF2 was 4.0 decades off, too high in 8, and misses). About half of those references are our estimates from the dose that saturates a face, whereas the calculation is for its best site. The 12 chances that H₂ or CH₄ reacts at a collision with a metal were 1.6 decades off, too high in 12, which passes (rev-vdW-DF2 was 1.0 decades off, too high in 10, and passes). The 43 full layers' densities were 27% off, which misses. On metals the outcome was right for 42 of 43 molecules that react on heating, and 18 of 27 that leave whole, which misses. Another 5 of its slowest cases hadn't ended. No rate was checked for a precursor of Mo, Ru or Hf, on a native oxide, or for any precursor on a layer.", "Of 30 random early layers that were searched again, twice as hard and from another seed, 28 (nine on conductors) were compared in r²SCAN+rVV10, as the other two had since been given another form. The full layer's count changed in 10 (36%), by one molecule in seven and by two in three, so its density is rough. At the same coverage the mean energy of adding moved by 0.05 eV on average (4% of its mean size), either way. The first molecule's moved by over 0.1 eV in five, and by 0.69 eV (32%) at most.", "Every molecule takes one form, that of the first on the clean face, and counts only if it lies about as close to the face as that. Later reactions, such as further bonds to the face or cross-links, are left out, as are the barriers to adding each molecule. The cell holds a whole number of molecules, so the density comes in steps of 0.67 per nm². A real layer has disorder and gaps that so small a cell can't show.", "Energies are electronic ones, extrapolated to no smearing, with no zero-point, thermal or entropy terms and no spin–orbit coupling. They hold for this slab and coverage, and the slab's size wasn't varied for this case.", "These are calculated steps on ideal slabs, and no forecast of whether or where a film grows, even where the methods agree. A rule that we built on such steps called 22 of 50 published cases of selective deposition rightly (44%), where always saying “no selectivity” gets 25."], "coverages": {"about": "An energy of adding is the equation's, for each molecule that was added since the row before, and is negative where that is favourable. Heights are those of each molecule's top atom above the clean face's four highest heavy atoms. The hidden share and the widest opening (a circle's diameter) are of the molecules' van der Waals spheres, seen from straight above. The spacing is the mean distance to the nearest molecule's foot. Charges are Bader's, for each molecule's largest fragment. All but the energies are r²SCAN+rVV10's.", "in_order": [{"molecules": 0, "per_nm2": 0.0, "dipole_e_Å": 0.01, "work_function_eV": 4.94}, {"molecules": 1, "per_nm2": 0.7, "energy_of_adding_eV": {"r²SCAN+rVV10": -0.46, "rev-vdW-DF2": -0.1, "optB88-vdW": -0.18, "RPBE": 1.34}, "bonds_to_the_face": {"N–Cu": {"for_each_molecule": 2.0, "mean_Å": 2.02}}, "heights_Å": [3.5], "spacing_Å": 13.1, "hidden_share": 0.25, "widest_opening_Å": 8.0, "charge_e": -0.45, "dipole_e_Å": 0.53, "work_function_eV": 4.31}, {"molecules": 2, "per_nm2": 1.3, "bonds_to_the_face": {"N–Cu": {"for_each_molecule": 2.0, "mean_Å": 2.04}}, "heights_Å": [3.6, 3.6], "spacing_Å": 6.9, "hidden_share": 0.5, "widest_opening_Å": 6.3, "charge_e": -0.49, "dipole_e_Å": 0.8, "work_function_eV": 3.99}, {"molecules": 3, "per_nm2": 2.0, "bonds_to_the_face": {"N–Cu": {"for_each_molecule": 2.0, "mean_Å": 2.03}}, "heights_Å": [4.0, 4.1, 4.2], "spacing_Å": 3.8, "hidden_share": 0.73, "widest_opening_Å": 3.8, "charge_e": -0.51, "dipole_e_Å": 0.92, "work_function_eV": 3.84}, {"molecules": 4, "per_nm2": 2.7, "bonds_to_the_face": {"N–Cu": {"for_each_molecule": 2.0, "mean_Å": 2.03}}, "heights_Å": [3.9, 4.0, 4.3, 5.9], "spacing_Å": 3.5, "hidden_share": 0.87, "widest_opening_Å": 2.5, "charge_e": -0.52, "dipole_e_Å": 0.99, "work_function_eV": 3.75}, {"molecules": 5, "per_nm2": 3.4, "bonds_to_the_face": {"N–Cu": {"for_each_molecule": 2.0, "mean_Å": 2.03}}, "heights_Å": [4.0, 4.9, 5.6, 6.1, 6.2], "spacing_Å": 3.9, "hidden_share": 0.92, "widest_opening_Å": 1.4, "charge_e": -0.51, "dipole_e_Å": 0.89, "work_function_eV": 3.87}, {"molecules": 6, "per_nm2": 4.0, "bonds_to_the_face": {"N–Cu": {"for_each_molecule": 2.0, "mean_Å": 2.02}}, "heights_Å": [5.7, 5.7, 5.7, 5.9, 5.9, 5.9], "spacing_Å": 4.4, "hidden_share": 0.99, "widest_opening_Å": 0.3, "charge_e": -0.5, "dipole_e_Å": 0.85, "work_function_eV": 3.91}, {"molecules": 7, "per_nm2": 4.7, "energy_of_adding": "In r²SCAN+rVV10 it's -0.06 eV between the first search's packings, and -0.23 between the lowest forms found. What lowered one of the two cells may lower the other too, so it probably lies between those.", "bonds_to_the_face": {"N–Cu": {"for_each_molecule": 2.0, "mean_Å": 2.03}}, "heights_Å": [6.1, 6.1, 6.2, 6.2, 6.2, 6.3, 6.5], "spacing_Å": 3.6, "hidden_share": 0.98, "widest_opening_Å": 0.7, "charge_e": -0.5, "dipole_e_Å": 0.87, "work_function_eV": 3.88}, {"molecules": 8, "is": "the full layer", "bonds_to_the_face": {"N–Cu": {"for_each_molecule": 2.0, "mean_Å": 2.04}}, "heights_Å": [6.2, 6.3, 6.3, 6.4, 6.4, 6.5, 6.5, 6.6], "spacing_Å": 3.4, "hidden_share": 1.0, "widest_opening_Å": 0.1, "charge_e": -0.49, "dipole_e_Å": 0.87, "work_function_eV": 3.88}, {"molecules": 9, "per_nm2": 6.1, "is": "one more than the full layer", "bonds_to_the_face": {"N–Cu": {"for_each_molecule": 1.8, "mean_Å": 2.01}}, "heights_Å": [6.1, 6.2, 6.5, 6.5, 6.6, 6.7, 6.9, 6.9, 7.3], "spacing_Å": 3.3, "hidden_share": 1.0, "widest_opening_Å": 0.3, "charge_e": -0.45, "dipole_e_Å": 0.88, "work_function_eV": 3.87}]}, "full_layer": {"criterion": "By our own criterion the layer is full once further molecules would each gain over 0.5 eV less than the first, on average. That is the least limit that we use.", "molecules": 8, "count_by_each_method_among_the_listed_coverages": {"r²SCAN+rVV10": 7, "rev-vdW-DF2": 7, "optB88-vdW": 8}}, "values": [{"quantity": "the energy of adding the first molecule", "eV": {"r²SCAN+rVV10": -0.46, "rev-vdW-DF2": -0.1, "optB88-vdW": -0.18, "RPBE": 1.34}, "agreement": "The slab's 3 methods with dispersion agree on the sign, and span 0.36 eV, or 78% of r²SCAN+rVV10's value. RPBE, without dispersion, has the opposite sign to r²SCAN+rVV10."}, {"quantity": "the mean energy of adding a molecule, up to the full layer", "eV": {"r²SCAN+rVV10": -0.32, "rev-vdW-DF2": -0.06, "optB88-vdW": -0.22, "RPBE": 1.57}, "agreement": "The slab's 3 methods with dispersion agree on the sign, and span 0.26 eV, or 81% of r²SCAN+rVV10's value. RPBE, without dispersion, has the opposite sign to r²SCAN+rVV10."}], "notes": ["On a 3×3 mesh of k-points, r²SCAN+rVV10 moves the first molecule's energy by -0.01 eV (2%).", "On a 3×3 mesh of k-points, r²SCAN+rVV10 moves the full layer's mean energy by -0.01 eV (3%)."], "structure": {"about": "The full layer as r²SCAN+rVV10 relaxed it, in Å, without the hydrogens on carbon. The vacuum lies along +z.", "cell_in_the_plane": [[13.08, 0.0], [-6.54, 11.33]], "molecules": ["N 1.82 0.75 13.88; C 1.52 0.05 15.05; C 0.91 -1.21 15.04; C 0.69 -1.91 16.21; C 1.03 -1.37 17.45; C 1.61 -0.11 17.48; C 1.87 0.58 16.31; H 2.28 1.61 14.18", "N -4.71 6.74 13.90; C -4.94 5.92 15.01; C -4.60 6.38 16.30; C -4.81 5.60 17.43; C -5.34 4.32 17.32; C -5.67 3.85 16.05; C -5.48 4.64 14.93; H -4.30 7.61 14.25", "N -2.62 9.37 13.83; C -2.26 8.66 14.99; C -2.48 9.23 16.25; C -2.13 8.57 17.41; C -1.56 7.30 17.37; C -1.35 6.71 16.13; C -1.69 7.38 14.96; H -3.06 10.23 14.16", "N 3.96 3.32 13.83; C 4.32 2.72 15.04; C 4.05 3.39 16.24; C 4.39 2.85 17.47; C 4.99 1.60 17.54; C 5.26 0.92 16.36; C 4.93 1.47 15.12; H 3.50 4.20 14.09", "N -2.32 3.32 13.85; C -2.19 2.70 15.10; C -2.46 3.44 16.27; C -2.22 2.91 17.53; C -1.71 1.63 17.66; C -1.47 0.87 16.52; C -1.71 1.40 15.26; H -2.33 4.33 14.04", "N 1.89 6.00 13.82; C 1.55 5.42 15.05; C 1.83 6.11 16.24; C 1.56 5.55 17.48; C 0.98 4.29 17.57; C 0.69 3.60 16.39; C 0.96 4.16 15.16; H 2.32 6.89 14.05", "N 0.54 10.06 13.76; C 1.08 10.35 15.03; C 0.87 9.44 16.08; C 1.19 9.77 17.38; C 1.73 11.02 17.67; C 1.98 11.91 16.64; C 1.67 11.58 15.33; H -0.37 9.65 13.96", "N 3.89 8.61 13.77; C 4.29 8.13 15.03; C 4.89 6.88 15.21; C 5.20 6.43 16.48; C 4.93 7.21 17.60; C 4.35 8.46 17.43; C 4.04 8.92 16.16; H 3.40 9.49 13.97"], "atoms_of_the_face_that_they_are_bonded_to": "Cu -1.45 2.53 12.24; Cu 2.85 5.17 12.18; Cu 0.69 1.24 12.28; Cu 2.96 2.61 12.17; Cu 5.11 3.74 12.24; Cu 2.82 0.08 12.20; Cu 9.43 3.66 12.24; Cu -3.62 8.79 12.17; Cu -1.56 10.03 12.15; Cu 7.22 -0.02 12.23; Cu -3.65 6.21 12.25; Cu 0.79 8.80 12.18; Cu 0.70 6.30 12.24; Cu 3.03 7.66 12.13; Cu 5.15 8.82 12.23; Cu 7.28 7.43 12.30"}, "notes_on_the_results": {"doubts": ["At 200 °C, with the inhibitor at 100 Pa and what it gives off at 0.1 Pa, this layer's free energy is about 1.2 eV a cell above that of the clean face, by r²SCAN+rVV10 and a lone molecule's thermal terms. So it would fill only with more of the inhibitor, or less of that gas."]}, "run_times": ["search for a layer's packing with the learned potential PET-MAD and D3(BJ), 9 runs (121 to 225 atoms): 371 to 1,603 s each on 32 vCPUs (AMD EPYC, Intel Xeon).", "r²SCAN+rVV10 relaxation, with the learned potential PET-MAD choosing the steps, 3 runs (108 to 199 atoms): 65 to 262 s each on 16 vCPUs (AMD EPYC).", "r²SCAN+rVV10 single point, with a search for lower electronic states, 12 runs (108 to 225 atoms): 774 to 1,673 s each on 16 vCPUs (AMD EPYC).", "anneals by molecular dynamics, and relaxations with a learned potential, and not DFT, 9 runs (121 to 225 atoms): 170 to 216 s each on one shared H100.", "r²SCAN+rVV10 start of a relaxation, with the learned potential PET-MAD choosing the steps, 45 runs (121 to 225 atoms): 122 to 599 s each on 16 vCPUs (AMD EPYC, Intel Xeon).", "r²SCAN+rVV10 relaxation of a molecule in the DFT code, with the learned potential PET-MAD choosing the steps, 2 runs (2 to 14 atoms): 13 to 44 s each on 8 vCPUs (AMD EPYC).", "r²SCAN+rVV10 single point of a molecule in the DFT code, with a search for lower electronic states, 2 runs (2 to 14 atoms): 14 to 64 s each on 8 vCPUs (AMD EPYC).", "search for a layer's weakest molecule with the learned potential PET-MAD and D3(BJ) (212 atoms): 59 s on 16 vCPUs (AMD EPYC).", "rev-vdW-DF2 single point, with a search for lower electronic states, 11 runs (108 to 225 atoms): 336 to 878 s each on 16 vCPUs (AMD EPYC, Intel Xeon).", "optB88-vdW single point, with a search for lower electronic states, 11 runs (108 to 225 atoms): 463 to 925 s each on 16 vCPUs (AMD EPYC, Intel Xeon).", "RPBE single point, with a search for lower electronic states, 11 runs (108 to 225 atoms): 483 to 819 s each on 16 vCPUs (AMD EPYC).", "rev-vdW-DF2 single point of a molecule in the DFT code, with a search for lower electronic states, 2 runs (2 to 14 atoms): 14 to 30 s each on 8 vCPUs (AMD EPYC).", "optB88-vdW single point of a molecule in the DFT code, with a search for lower electronic states, 2 runs (2 to 14 atoms): 14 to 28 s each on 8 vCPUs (AMD EPYC).", "RPBE single point of a molecule in the DFT code, with a search for lower electronic states, 2 runs (2 to 14 atoms): 7 to 15 s each on 8 vCPUs (AMD EPYC).", "r²SCAN+rVV10 single point, with a search for lower electronic states, 3 runs (108 to 212 atoms): 589 to 927 s each on 32 vCPUs (AMD EPYC)."]}